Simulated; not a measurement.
{"series": "Fluorite oxides with 2 Gd on cation sites and 1 anion vacancy, in a cell of 32 formula units, stress-free", "what_changes": "the host", "about": "These values are gathered from the members' own records, and the series may have further members that aren't given here. A pair of members is compared in the methods that have both. The methods disagree on it if two put it in opposite orders, each by more than any stated margin, and it's otherwise too close to tell if one is within that margin. Signs are counted likewise. A percentage is null where the mean size is within the margin. Agreement between methods doesn't show that they're right.", "quantities": [{"quantity": "the monoclinic (P2₁/c) phase's energy over the polar phase's, in meV per formula unit", "methods_and_checks": ["DFT, from structures that the learned potential PET-MAD proposed. Each semilocal functional has its own relaxations, and any other method is a single point on those of r²SCAN+rVV10. The nearest checks against measurements follow, for r²SCAN+rVV10. The tetragonal phase's energy over the monoclinic's at 0 K, against the heats of that change in hot HfO2 and ZrO2: 28% too high on 2 values (mark 30%); the change is 98% off. This missed our marks. Whether the dopants with which one lab found a high remanent polarisation (Y, La, Sr, Ba, Nd, Sm and Er) favour polar over monoclinic HfO2, at 6.25%, more than those with a low one (Al, Ga, In, Mg, Co and Ni): 42 of 42 pairs go the right way. This met our marks. The order within either group wasn't tested. Which way HfO2's phases move with more Y, Sr, Ba, Mg or Ce, against experiment: 5 of 6 go the right way. This met our marks. The wrong one is Mg's."], "members": [{"member": "Hf0.5Zr0.5O2", "r²SCAN+rVV10": -24.8, "r²SCAN": -43.0, "PBEsol": -43.5, "LDA": -29.6, "HSE06": -56.0}, {"member": "HfO2", "r²SCAN+rVV10": -29.7, "r²SCAN": -48.5, "PBEsol": -47.7, "LDA": -34.7, "HSE06": -59.4}, {"member": "ZrO2", "r²SCAN+rVV10": -22.0, "r²SCAN": -38.8, "PBEsol": -40.8, "LDA": -26.5, "HSE06": -52.3}, {"member": "Hf0.75Zr0.25O2", "r²SCAN+rVV10": -28.0, "r²SCAN": -46.5, "PBEsol": -46.1, "LDA": -32.6, "HSE06": -58.1}, {"member": "Hf0.25Zr0.75O2", "r²SCAN+rVV10": -24.4, "r²SCAN": -42.3, "PBEsol": -43.4, "LDA": -28.9, "HSE06": -56.4}], "agreement": {"margin": 2.0, "all methods": {"on_each_member's_sign": {"agree": 5, "disagree": 0}, "on_each_pair's_order": {"agree": 7, "disagree": 0, "too_close_to_tell": 3}}, "r²SCAN against r²SCAN+rVV10": {"on_each_member's_sign": {"agree": 5, "disagree": 0}, "on_each_pair's_order": {"agree": 8, "disagree": 0, "too_close_to_tell": 2}, "mean_difference": -18.0, "mean_absolute_difference_as_percent_of_the_mean_size": 70.0, "mean_absolute_difference_in_changes_between_members_as_percent_of_their_mean_size": 24.2}, "PBEsol against r²SCAN+rVV10": {"on_each_member's_sign": {"agree": 5, "disagree": 0}, "on_each_pair's_order": {"agree": 8, "disagree": 0, "too_close_to_tell": 2}, "mean_absolute_difference_as_percent_of_the_mean_size": 71.8, "mean_absolute_difference_in_changes_between_members_as_percent_of_their_mean_size": 14.2}, "LDA against r²SCAN+rVV10": {"on_each_member's_sign": {"agree": 5, "disagree": 0}, "on_each_pair's_order": {"agree": 8, "disagree": 0, "too_close_to_tell": 2}, "mean_difference": -4.68, "mean_absolute_difference_as_percent_of_the_mean_size": 18.2, "mean_absolute_difference_in_changes_between_members_as_percent_of_their_mean_size": 6.8}, "HSE06 against r²SCAN+rVV10": {"on_each_member's_sign": {"agree": 5, "disagree": 0}, "on_each_pair's_order": {"agree": 7, "disagree": 0, "too_close_to_tell": 3}, "mean_difference": -30.7, "mean_absolute_difference_as_percent_of_the_mean_size": 118.9, "mean_absolute_difference_in_changes_between_members_as_percent_of_their_mean_size": 30.0}}}, {"quantity": "the tetragonal (P4₂/nmc) phase's energy over the polar phase's, in meV per formula unit", "methods_and_checks": ["DFT, from structures that the learned potential PET-MAD proposed. Each semilocal functional has its own relaxations, and any other method is a single point on those of r²SCAN+rVV10. The nearest checks against measurements follow, for r²SCAN+rVV10. The tetragonal phase's energy over the monoclinic's at 0 K, against the heats of that change in hot HfO2 and ZrO2: 28% too high on 2 values (mark 30%); the change is 98% off. This missed our marks. Whether the dopants with which one lab found a high remanent polarisation (Y, La, Sr, Ba, Nd, Sm and Er) favour polar over monoclinic HfO2, at 6.25%, more than those with a low one (Al, Ga, In, Mg, Co and Ni): 42 of 42 pairs go the right way. This met our marks. The order within either group wasn't tested. Which way HfO2's phases move with more Y, Sr, Ba, Mg or Ce, against experiment: 5 of 6 go the right way. This met our marks. The wrong one is Mg's."], "members": [{"member": "Hf0.5Zr0.5O2", "note": "Its own record lists a doubt. Of the Hf and Zr that could have eight bonds in the tetragonal cell, fewer keep them in r²SCAN (53%) than in r²SCAN+rVV10 (84%). So that cell has distorted there, and part of the difference between the functionals is one of structure.", "r²SCAN+rVV10": 15.6, "PBEsol": 14.7, "LDA": -0.8, "HSE06": 18.6}, {"member": "HfO2", "note": "Its own record lists a doubt. Of the Hf and Zr that could have eight bonds in the tetragonal cell, fewer keep them in r²SCAN (23%) than in r²SCAN+rVV10 (99%). So that cell has distorted there, and part of the difference between the functionals is one of structure.", "r²SCAN+rVV10": 40.4, "PBEsol": 36.6, "LDA": 24.9, "HSE06": 37.9}, {"member": "ZrO2", "r²SCAN+rVV10": -2.6, "r²SCAN": 4.5, "PBEsol": -2.2, "LDA": -22.9, "HSE06": 5.7}, {"member": "Hf0.75Zr0.25O2", "r²SCAN+rVV10": 30.5, "r²SCAN": 35.0, "PBEsol": 27.7, "LDA": 13.2, "HSE06": 30.6}, {"member": "Hf0.25Zr0.75O2", "r²SCAN+rVV10": 7.6, "r²SCAN": 12.1, "PBEsol": 6.4, "LDA": -10.3, "HSE06": 10.7}]}, {"quantity": "the polar phase's gap, in eV", "methods_and_checks": ["DFT, from structures that the learned potential PET-MAD proposed. Each semilocal functional has its own relaxations, and any other method is a single point on those of r²SCAN+rVV10. The gap counts a defect's level. The nearest checks against measurements follow. The HSE06 gap, against a film of Hf0.5Zr0.5O2: 6% too high on 1 value (mark 10%). This met our marks."], "members": [{"member": "Hf0.5Zr0.5O2", "r²SCAN+rVV10": 3.77, "r²SCAN": 3.84, "PBEsol": 3.37, "LDA": 3.33, "HSE06": 4.87}, {"member": "HfO2", "r²SCAN+rVV10": 3.81, "r²SCAN": 3.88, "PBEsol": 3.4, "LDA": 3.36, "HSE06": 4.91}, {"member": "ZrO2", "r²SCAN+rVV10": 3.96, "r²SCAN": 4.0, "PBEsol": 3.5, "LDA": 3.52, "HSE06": 5.05}, {"member": "Hf0.75Zr0.25O2", "r²SCAN+rVV10": 3.83, "r²SCAN": 3.9, "PBEsol": 3.42, "LDA": 3.38, "HSE06": 4.93}, {"member": "Hf0.25Zr0.75O2", "r²SCAN+rVV10": 3.78, "r²SCAN": 3.85, "PBEsol": 3.38, "LDA": 3.35, "HSE06": 4.88}], "agreement": {"margin": 0.03, "all methods": {"on_each_member's_sign": {"agree": 5, "disagree": 0}, "on_each_pair's_order": {"agree": 5, "disagree": 0, "too_close_to_tell": 5}}, "r²SCAN against r²SCAN+rVV10": {"on_each_member's_sign": {"agree": 5, "disagree": 0}, "on_each_pair's_order": {"agree": 7, "disagree": 0, "too_close_to_tell": 3}, "mean_difference": 0.064, "mean_absolute_difference_as_percent_of_the_mean_size": 1.7, "mean_absolute_difference_in_changes_between_members_as_percent_of_their_mean_size": 14.0}, "PBEsol against r²SCAN+rVV10": {"on_each_member's_sign": {"agree": 5, "disagree": 0}, "on_each_pair's_order": {"agree": 6, "disagree": 0, "too_close_to_tell": 4}, "mean_difference": -0.416, "mean_absolute_difference_as_percent_of_the_mean_size": 10.9, "mean_absolute_difference_in_changes_between_members_as_percent_of_their_mean_size": 30.2}, "LDA against r²SCAN+rVV10": {"on_each_member's_sign": {"agree": 5, "disagree": 0}, "on_each_pair's_order": {"agree": 5, "disagree": 0, "too_close_to_tell": 5}, "mean_difference": -0.442, "mean_absolute_difference_as_percent_of_the_mean_size": 11.5, "mean_absolute_difference_in_changes_between_members_as_percent_of_their_mean_size": 11.6}, "HSE06 against r²SCAN+rVV10": {"on_each_member's_sign": {"agree": 5, "disagree": 0}, "on_each_pair's_order": {"agree": 7, "disagree": 0, "too_close_to_tell": 3}, "mean_difference": 1.1, "mean_absolute_difference_as_percent_of_the_mean_size": 28.7, "mean_absolute_difference_in_changes_between_members_as_percent_of_their_mean_size": 4.7}}}, {"quantity": "the barrier to uniform reversal by the tetragonal structure, in meV per formula unit", "methods_and_checks": ["DFT, from structures that the learned potential PET-MAD proposed. Each semilocal functional has its own relaxations, and any other method is a single point on those of r²SCAN+rVV10. A barrier is its top over the starting state, so it leaves out the larger climb from any lower structure on the way. Barriers have no measured values. The nearest checks against measurements follow, for r²SCAN+rVV10. The steepest slope of a uniform reversal's energy against its polarisation, on the route where it's least, against the coercive fields along c of (111) HfO2 films with Ce, Y or Zr: 7.7 times as large on 5 values (mark 50%). This missed our marks. Films switch by nuclei and moving walls."], "members": [{"member": "Hf0.5Zr0.5O2", "r²SCAN+rVV10": 50.4, "r²SCAN": 50.1, "PBEsol": 47.1, "LDA": 41.2, "HSE06": 48.2}, {"member": "HfO2", "r²SCAN+rVV10": 69.9, "r²SCAN": 68.7, "PBEsol": 64.3, "LDA": 62.2, "HSE06": 63.9}, {"member": "ZrO2", "r²SCAN+rVV10": 27.8, "r²SCAN": 27.2, "PBEsol": 27.9, "LDA": 26.6, "HSE06": 27.4}, {"member": "Hf0.75Zr0.25O2", "r²SCAN+rVV10": 59.6, "r²SCAN": 59.0, "PBEsol": 55.4, "LDA": 50.2, "HSE06": 56.1}, {"member": "Hf0.25Zr0.75O2", "r²SCAN+rVV10": 39.5, "r²SCAN": 39.4, "PBEsol": 37.2, "LDA": 33.4, "HSE06": 37.9}], "agreement": {"margin": 2.0, "all methods": {"on_each_member's_sign": {"agree": 5, "disagree": 0}, "on_each_pair's_order": {"agree": 10, "disagree": 0}}, "r²SCAN against r²SCAN+rVV10": {"on_each_member's_sign": {"agree": 5, "disagree": 0}, "on_each_pair's_order": {"agree": 10, "disagree": 0}, "mean_difference": -0.56, "mean_absolute_difference_as_percent_of_the_mean_size": 1.1, "mean_absolute_difference_in_changes_between_members_as_percent_of_their_mean_size": 2.4}, "PBEsol against r²SCAN+rVV10": {"on_each_member's_sign": {"agree": 5, "disagree": 0}, "on_each_pair's_order": {"agree": 10, "disagree": 0}, "mean_difference": -3.06, "mean_absolute_difference_as_percent_of_the_mean_size": 6.3, "mean_absolute_difference_in_changes_between_members_as_percent_of_their_mean_size": 12.8}, "LDA against r²SCAN+rVV10": {"on_each_member's_sign": {"agree": 5, "disagree": 0}, "on_each_pair's_order": {"agree": 10, "disagree": 0}, "mean_difference": -6.72, "mean_absolute_difference_as_percent_of_the_mean_size": 13.6, "mean_absolute_difference_in_changes_between_members_as_percent_of_their_mean_size": 18.7}, "HSE06 against r²SCAN+rVV10": {"on_each_member's_sign": {"agree": 5, "disagree": 0}, "on_each_pair's_order": {"agree": 10, "disagree": 0}, "mean_difference": -2.74, "mean_absolute_difference_as_percent_of_the_mean_size": 5.5, "mean_absolute_difference_in_changes_between_members_as_percent_of_their_mean_size": 12.6}}}, {"quantity": "the barrier to uniform reversal across the cation planes, in meV per formula unit", "methods_and_checks": ["DFT, from structures that the learned potential PET-MAD proposed. Each semilocal functional has its own relaxations, and any other method is a single point on those of r²SCAN+rVV10. A barrier is its top over the starting state, so it leaves out the larger climb from any lower structure on the way. Barriers have no measured values. The nearest checks against measurements follow, for r²SCAN+rVV10. The steepest slope of a uniform reversal's energy against its polarisation, on the route where it's least, against the coercive fields along c of (111) HfO2 films with Ce, Y or Zr: 7.7 times as large on 5 values (mark 50%). This missed our marks. Films switch by nuclei and moving walls."], "members": [{"member": "Hf0.5Zr0.5O2", "r²SCAN+rVV10": 142.4, "r²SCAN": 153.7, "PBEsol": 144.6, "LDA": 142.1, "HSE06": 172.0}, {"member": "HfO2", "r²SCAN+rVV10": 159.9, "r²SCAN": 171.5, "PBEsol": 160.5, "LDA": 158.1, "HSE06": 187.8}, {"member": "ZrO2", "r²SCAN+rVV10": 143.7, "r²SCAN": 155.9, "PBEsol": 146.6, "LDA": 144.0, "HSE06": 177.1}, {"member": "Hf0.75Zr0.25O2", "r²SCAN+rVV10": 151.1, "r²SCAN": 162.6, "PBEsol": 152.5, "LDA": 150.1, "HSE06": 179.9}, {"member": "Hf0.25Zr0.75O2", "r²SCAN+rVV10": 135.0, "r²SCAN": 146.2, "PBEsol": 137.6, "LDA": 135.6, "HSE06": 164.8}], "agreement": {"margin": 2.0, "all methods": {"on_each_member's_sign": {"agree": 5, "disagree": 0}, "on_each_pair's_order": {"agree": 9, "disagree": 0, "too_close_to_tell": 1}}, "r²SCAN against r²SCAN+rVV10": {"on_each_member's_sign": {"agree": 5, "disagree": 0}, "on_each_pair's_order": {"agree": 9, "disagree": 0, "too_close_to_tell": 1}, "mean_difference": 11.6, "mean_absolute_difference_as_percent_of_the_mean_size": 7.9, "mean_absolute_difference_in_changes_between_members_as_percent_of_their_mean_size": 3.9}, "PBEsol against r²SCAN+rVV10": {"on_each_member's_sign": {"agree": 5, "disagree": 0}, "on_each_pair's_order": {"agree": 9, "disagree": 0, "too_close_to_tell": 1}, "mean_difference": 1.94, "mean_absolute_difference_as_percent_of_the_mean_size": 1.3, "mean_absolute_difference_in_changes_between_members_as_percent_of_their_mean_size": 9.9}, "LDA against r²SCAN+rVV10": {"on_each_member's_sign": {"agree": 5, "disagree": 0}, "on_each_pair's_order": {"agree": 9, "disagree": 0, "too_close_to_tell": 1}, "mean_difference": -0.44, "mean_absolute_difference_as_percent_of_the_mean_size": 0.5, "mean_absolute_difference_in_changes_between_members_as_percent_of_their_mean_size": 10.4}, "HSE06 against r²SCAN+rVV10": {"on_each_member's_sign": {"agree": 5, "disagree": 0}, "on_each_pair's_order": {"agree": 9, "disagree": 0, "too_close_to_tell": 1}, "mean_difference": 29.9, "mean_absolute_difference_as_percent_of_the_mean_size": 20.4, "mean_absolute_difference_in_changes_between_members_as_percent_of_their_mean_size": 20.5}}}, {"quantity": "the barrier on the lowest free path found, in meV per formula unit", "methods_and_checks": ["DFT, from structures that the learned potential PET-MAD proposed. Each semilocal functional has its own relaxations, and any other method is a single point on those of r²SCAN+rVV10. A barrier is its top over the starting state, so it leaves out the larger climb from any lower structure on the way. On a free path the rows of atoms needn't reverse in step, so its barrier depends on the cell's size. The main method is r²SCAN+rVV10. The other methods have only the saddle that is highest in the main one. Barriers have no measured values. The nearest checks against measurements follow, for r²SCAN+rVV10. The steepest slope of a uniform reversal's energy against its polarisation, on the route where it's least, against the coercive fields along c of (111) HfO2 films with Ce, Y or Zr: 7.7 times as large on 5 values (mark 50%). This missed our marks. Films switch by nuclei and moving walls."], "members": [{"member": "Hf0.5Zr0.5O2", "r²SCAN+rVV10": 42.0, "r²SCAN": 41.5, "PBEsol": 39.6, "LDA": 36.2, "HSE06": 39.5}, {"member": "HfO2", "r²SCAN": 54.5, "LDA": 48.1, "HSE06": 60.3}, {"member": "ZrO2", "r²SCAN+rVV10": 15.8, "r²SCAN": 16.0, "PBEsol": 16.1, "LDA": 13.9, "HSE06": 15.1}, {"member": "Hf0.75Zr0.25O2", "r²SCAN+rVV10": 47.0, "r²SCAN": 52.3, "PBEsol": 47.8, "LDA": 46.4, "HSE06": 59.4}, {"member": "Hf0.25Zr0.75O2", "r²SCAN+rVV10": 33.1, "r²SCAN": 32.4, "PBEsol": 31.9, "LDA": 28.7, "HSE06": 31.5}]}, {"quantity": "the polarisation that reverses by the tetragonal structure, in μC/cm²", "methods_and_checks": ["DFT, from structures that the learned potential PET-MAD proposed. Each semilocal functional has its own relaxations, and any other method is a single point on those of r²SCAN+rVV10. The nearest checks against measurements follow, for r²SCAN+rVV10. The polarisation by the tetragonal route, against spontaneous ones inferred from Y-doped HfO2 films: 12% off on 3 values (mark 20%). This met our marks. That polarisation, against √3 times the remanent one of (111) HfO2 films with Ce, Y or Zr: 2.1 times as large on 5 values (mark 20%); the changes are 46% off; 2 of 2 go the right way. This missed our marks. A remanent value counts only the part of a film that is polar and switches."], "members": [{"member": "Hf0.5Zr0.5O2", "r²SCAN+rVV10": 48.7, "r²SCAN": 46.9, "PBEsol": 49.2, "LDA": 51.0}, {"member": "HfO2", "r²SCAN+rVV10": 49.1, "r²SCAN": 47.3, "PBEsol": 49.4, "LDA": 51.6}, {"member": "ZrO2", "r²SCAN+rVV10": 47.7, "r²SCAN": 46.1, "PBEsol": 48.6, "LDA": 49.7}, {"member": "Hf0.75Zr0.25O2", "r²SCAN+rVV10": 49.0, "r²SCAN": 47.3, "PBEsol": 49.4, "LDA": 51.4}, {"member": "Hf0.25Zr0.75O2", "r²SCAN+rVV10": 48.3, "r²SCAN": 46.5, "PBEsol": 48.9, "LDA": 50.6}], "agreement": {"margin": 0.3, "all methods": {"on_each_member's_sign": {"agree": 5, "disagree": 0}, "on_each_pair's_order": {"agree": 5, "disagree": 0, "too_close_to_tell": 5}}, "r²SCAN against r²SCAN+rVV10": {"on_each_member's_sign": {"agree": 5, "disagree": 0}, "on_each_pair's_order": {"agree": 8, "disagree": 0, "too_close_to_tell": 2}, "mean_difference": -1.74, "mean_absolute_difference_as_percent_of_the_mean_size": 3.6, "mean_absolute_difference_in_changes_between_members_as_percent_of_their_mean_size": 14.3}, "PBEsol against r²SCAN+rVV10": {"on_each_member's_sign": {"agree": 5, "disagree": 0}, "on_each_pair's_order": {"agree": 5, "disagree": 0, "too_close_to_tell": 5}, "mean_difference": 0.54, "mean_absolute_difference_as_percent_of_the_mean_size": 1.1, "mean_absolute_difference_in_changes_between_members_as_percent_of_their_mean_size": 40.0}, "LDA against r²SCAN+rVV10": {"on_each_member's_sign": {"agree": 5, "disagree": 0}, "on_each_pair's_order": {"agree": 8, "disagree": 0, "too_close_to_tell": 2}, "mean_difference": 2.3, "mean_absolute_difference_as_percent_of_the_mean_size": 4.7, "mean_absolute_difference_in_changes_between_members_as_percent_of_their_mean_size": 31.4}}}, {"quantity": "the polarisation that reverses across the cation planes, in μC/cm²", "methods_and_checks": ["DFT, from structures that the learned potential PET-MAD proposed. Each semilocal functional has its own relaxations, and any other method is a single point on those of r²SCAN+rVV10. The nearest checks against measurements follow, for r²SCAN+rVV10. The polarisation by the tetragonal route, against spontaneous ones inferred from Y-doped HfO2 films: 12% off on 3 values (mark 20%). This met our marks. That polarisation, against √3 times the remanent one of (111) HfO2 films with Ce, Y or Zr: 2.1 times as large on 5 values (mark 20%); the changes are 46% off; 2 of 2 go the right way. This missed our marks. A remanent value counts only the part of a film that is polar and switches."], "members": [{"member": "Hf0.5Zr0.5O2", "r²SCAN+rVV10": 66.0, "r²SCAN": 67.4, "PBEsol": 66.1, "LDA": 66.1}, {"member": "HfO2", "r²SCAN+rVV10": 66.9, "r²SCAN": 68.2, "PBEsol": 66.9, "LDA": 66.7}, {"member": "ZrO2", "r²SCAN+rVV10": 67.6, "r²SCAN": 68.6, "PBEsol": 67.4, "LDA": 68.1}, {"member": "Hf0.75Zr0.25O2", "r²SCAN+rVV10": 66.4, "r²SCAN": 67.7, "PBEsol": 66.5, "LDA": 66.4}, {"member": "Hf0.25Zr0.75O2", "r²SCAN+rVV10": 65.8, "r²SCAN": 67.2, "PBEsol": 65.9, "LDA": 66.0}], "agreement": {"margin": 0.3, "all methods": {"on_each_member's_sign": {"agree": 5, "disagree": 0}, "on_each_pair's_order": {"agree": 7, "disagree": 0, "too_close_to_tell": 3}}, "r²SCAN against r²SCAN+rVV10": {"on_each_member's_sign": {"agree": 5, "disagree": 0}, "on_each_pair's_order": {"agree": 8, "disagree": 0, "too_close_to_tell": 2}, "mean_difference": 1.28, "mean_absolute_difference_as_percent_of_the_mean_size": 1.9, "mean_absolute_difference_in_changes_between_members_as_percent_of_their_mean_size": 20.0}, "PBEsol against r²SCAN+rVV10": {"on_each_member's_sign": {"agree": 5, "disagree": 0}, "on_each_pair's_order": {"agree": 9, "disagree": 0, "too_close_to_tell": 1}, "mean_difference": 0.02, "mean_absolute_difference_as_percent_of_the_mean_size": 0.2, "mean_absolute_difference_in_changes_between_members_as_percent_of_their_mean_size": 15.6}, "LDA against r²SCAN+rVV10": {"on_each_member's_sign": {"agree": 5, "disagree": 0}, "on_each_pair's_order": {"agree": 7, "disagree": 0, "too_close_to_tell": 3}, "mean_difference": 0.12, "mean_absolute_difference_as_percent_of_the_mean_size": 0.3, "mean_absolute_difference_in_changes_between_members_as_percent_of_their_mean_size": 35.6}}}]}